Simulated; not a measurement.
{"formula": "TaMo", "space_group": "P2_1/m", "property": "plasma frequency and Fermi velocity", "method": {"name": "r²SCAN", "program": "The DFT code and BoltzTraP2 26.3.1", "known_error": "In our tests on 28 metals, its plasma frequencies missed the measured ones by 13% in the median and were mostly too high, most of all in the magnets Fe and FeSn, at 1.7 and 2.6 times the measured."}, "notes": ["BoltzTraP2 interpolated the bands from 3047 irreducible k-points. The sums over the Fermi surface are at 300 K, without spin–orbit coupling. The plasma frequency is Drude's, unscreened. All electrons are taken to have one mean free path λ, which isn't calculated. Correlations that make electrons heavier are left out."], "values": {"plasma_frequency_eV": 6.0, "rms_fermi_velocity_1e5_m_per_s": 6.65, "resistivity_times_mean_free_path_1e-16_ohm_m2": 9.7, "lowest_plasma_frequency_eV": 5.39, "highest_plasma_frequency_eV": 6.43, "resistivity_times_mean_free_path_along_best_axis_1e-16_ohm_m2": 8.39, "resistivity_times_mean_free_path_along_worst_axis_1e-16_ohm_m2": 12.3}, "structure": {"cell": {"a": 5.409, "b": 4.527, "c": 5.524, "beta": 99.31}, "sites": [["Ta", "2e", 0.1188, 0.25, 0.1866], ["Ta", "2e", 0.6384, 0.25, 0.4395], ["Mo", "2e", 0.1306, 0.25, 0.6907], ["Mo", "2e", 0.6128, 0.25, 0.9344]], "relaxed_in": "r²SCAN", "starting_structure": "a calculated one from the Alexandria database"}, "ground_state": {"method": "r²SCAN", "program": "dft", "energy_above_hull_meV_per_atom": 7, "magnetic_order": "none"}, "notes_on_the_results": {"notes": ["The plasma frequency is 6.43 eV normal to the ab plane, 6.12 along b and 5.39 along a, with a root mean square of 6.00. On their own k-mesh, these sums have 0.52 states per eV and atom at the Fermi level.", "The resistivity times λ is 8.39 × 10⁻¹⁶ Ω m² normal to the ab plane, 9.22 along b and 12.3 along a, with a harmonic mean of 9.70.", "The remaining notes are on the crystal's structure and ground state.", "The crystal lies 7 meV per atom above another structure of this formula, one from OQMD in space group Pm-3m."]}, "run_times": {"this_property": ["r²SCAN single point with band energies, 8 runs (8 atoms, 336 k-points): from 7 s (bands at 165 k-points) to 35 s (bands at 1,523 k-points) on 16 vCPUs, summing to 1.9 min.", "BoltzTraP2, band interpolation and Boltzmann transport, 4 runs (8 atoms, 7 bands): from 10 s (165 irreducible k-points) to 45 s (3,047 irreducible k-points) on 4 vCPUs (Intel Xeon), summing to 77 s.", "Together these used 36 vCPU-minutes."]}}